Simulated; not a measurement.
{"reaction": "[Cd(C₆H₄O₂)(H₂O)₃] + C₆H₄O₂²⁻ ⇌ [Cd(C₆H₄O₂)₂(H₂O)₂]²⁻ + H₂O", "what": "Binding of C₆H₄O₂²⁻, to give Cd(II) with 2 × catecholate, at a net charge of −2", "ligand": {"name": "catecholate", "as_a_neutral_molecule": "C₆H₆O₂", "SMILES_without_its_movable_protons,_and_with_its_donors_numbered": "[O-:1]c1ccccc1[O-:2]"}, "about": "An equilibrium in water at 25 °C and infinite dilution, of the sort that decides what wet etches, cleans and polishes dissolve and keep in solution. A complex here has one central atom, and is given in its lowest form found, with whatever number of bound waters that has. Ions and ligands are crossed to fill series, so many of these species would really precipitate, polymerise or react further, or form too slowly to be seen, and none of that is considered.", "series": ["Binding of C₆H₄O₂²⁻, to give M(II) with 2 × catecholate, at a net charge of −2", "Binding of L, with a charge of −2, to give Cd(II) with 2 × L, at a net charge of −2", "Binding of C₆H₄O₂²⁻, to give Cd(II) with n × catecholate, at a net charge of +2 − 2n"], "method": {"solvent": "There are two models of the water, both inside a continuum. The fuller one gives each solute 12 explicit outer waters, beyond any that are bound to its centre. The other has no outer waters. The continuum has no hydrogen bonds, and hydrates small or highly charged ions too weakly, so without outer waters a reaction that neutralises charge is often too favourable by many powers of ten.", "structures": "The learned potential OrbMol-v2, with a cheap continuum and corrections from DFT, searched the number of bound waters, the donors, the protons' places, the shape and the conformation. The lowest forms were then relaxed in B3LYP-D4 by PySCF, in C-PCM water with SMD's radii, with def2-SVP on H to F, def2-TZVP on heavier atoms (less the main groups' f functions), and diffuse functions on N, chalcogens and halogens. They were ranked by their free energy in ωB97M-V, the main method, less 8 kJ/mol for each bound water, which is our estimate of its gain from outer waters. The lowest was given outer waters, as were any close second and any likely form with one or two more bound waters, which may last only among outer ones. The lowest of those was then taken, by that method and the potential's vibrations, or by DFT's own where those were in doubt. It's used in every method. The model with no outer waters uses the form from which that cluster was begun, which needn't be its own lowest. Except under its clusters, a species is described below as it is with no outer waters.", "outer_waters": "The learned potential searched about 250 arrangements of the outer waters on that form, and B3LYP-D4 relaxed the whole of the likeliest cluster in which the solute keeps its protons and ligands. Its vibrations are from one-sided differences of DFT's forces, less the potential's estimate of their anharmonic error. A solute X has the chemical potential of X(H₂O)₁₂, less that of (H₂O)₁₂ at a twelfth of the liquid's concentration. One minimum so stands for the liquid's many arrangements. Bound waters may come off as it relaxes, which leaves more than 12 outer ones, and those further ones are subtracted at water's own chemical potential. The solute's conformation isn't searched again among the waters, so it may keep an inner hydrogen bond that they would really open. A free ligand, or an ion with only water's ligands, usually has the mean of two or three independent searches. Any CCSD(T) value with outer waters is ωB97M-V's, plus what CCSD(T) changes in the reaction without them, in which each proton is for this counted as H₃O⁺ less H₂O. There is none if a species has another form among the waters.", "free_energies": "All methods share the terms for nuclear motion: a rigid rotor with B3LYP-D4's unscaled harmonic vibrations, from differences of its forces, with Grimme's free-rotor entropy for modes under about 100 cm⁻¹. Small imaginary wavenumbers, which waters' nearly free turns often give, count as real. The terms include the spin's multiplicity and the symmetry number, which for a complex and its clusters is that of its donors on the nearest ideal polyhedron, halved if it's chiral and its ligand isn't. A linear complex has the whole molecule's, if that is larger. Other forms, conformers and orbital degeneracy aren't counted. Solutes are at 1 mol/L, and water is the pure liquid.", "energies": "Final energies are single points by PySCF, in the def2-TZVPD basis with density fitting, in SMD's continuum of water at 25 °C, with SMD18's radii for Br and I and at least 2 Å for each metal. Elements past Kr have def2's scalar-relativistic core potentials, and there is no other relativity, no spin–orbit coupling and no counterpoise correction. The second continuum is C-PCM, with 1.2 times the van der Waals radii (1.32 Å for H, and at least 2.4 Å for metals) and no surface tensions. The values in a vacuum are on the same structures. There most ions with two or more negative charges don't bind their last electrons, which only the basis holds in.", "water": "With outer waters, a water molecule's chemical potential is the step from (H₂O)₁₂ to (H₂O)₁₃, by the means of about 16 searches of each. Without them, it's that of one molecule in the continuum, at 55.34 mol/L.", "properties": "Charges, spins and Wiberg's bond orders are of ωB97M-V's orbitals in SMD, in intrinsic atomic orbitals that are built on the free atoms' Hartree–Fock orbitals. The frontier levels are that calculation's too, where the lowest empty one is often a diffuse state, and the dipole is about the centre of mass.", "tests": "Of 464 species that were searched again with twice the starts, 13 came out over 14 kJ/mol lower with outer waters, which is 2.5 powers of ten in a constant, and 13 as much higher. The largest fall was 25 kJ/mol. Of 925 searches of outer waters on ions that had several, 1 ended over 25 kJ/mol above their middle one, or the lower of two. Such a stray is left out, but wouldn't be noticed in a complex with a ligand, which nearly always has only one. In 189 reactions with no outer waters, ωB97M-V/def2-QZVPPD was 2.9 kJ/mol from the main method on average (4.2% of their free energies' mean size). In 189 reactions with no outer waters, ωB97M-V by Psi4 was 0.9 kJ/mol from the main method on average (1.3% of their free energies' mean size).", "runs": "The runs below include those on rival forms, whose warnings needn't apply to the forms that are used."}, "results": [{"model": "with 12 outer waters", "equation": "[Cd(C₆H₄O₂)(H₂O)₃] + C₆H₄O₂²⁻ ⇌ [Cd(C₆H₄O₂)₂(H₂O)₂]²⁻ + H₂O", "known_error": "Against 553 binding constants that were measured, or follow from measured constants, ωB97M-V's values with 12 outer waters were 2.5 powers of ten off on average (50% of their mean size), with a mean error of +1.8. The other methods' average misses were: PBE0-D3(BJ) 3.3, r²SCAN-D4 2.9, CCSD(T) 2.5 (on 131). Between like-charged cases that differ only in the ion or the ligand, the 2741 changes were off by 67% of their measured mean size, and 92% of the 1754 of a power of ten or more had the right sign. Within one oxidation state, the 2708 changes were off by 67% of their measured mean size, and 92% of the 1736 of a power of ten or more had the right sign. The check of ωB97M-V, whose marks were 2 powers of ten, 50% and 85%, was missed. For the 172 with a ligand that we class, like this one, as binding by two donors, the mean error was +2.3, with a standard deviation of 1.8. For the 9 with this case's charges, the mean error was +1.2, with a standard deviation of 2.5. For the 25 with this ion, the mean error was +1.1, with a standard deviation of 2.6. For the 9 with this ligand, the mean error was +2.7, with a standard deviation of 2.2.", "scatter": "Independent searches of one solute's outer waters scatter by about 6 kJ/mol, which here is a standard deviation of about 1.5 in the value.", "log₁₀ K of binding": {"ωB97M-V": 6.9, "PBE0-D3(BJ)": 5.6, "r²SCAN-D4": 5.4}, "agreement": "The 3 methods agree in sign, and span 1.5, or 22% of ωB97M-V's value. They share the structures and the model of the water, whose errors aren't in that spread."}, {"model": "with no outer waters", "equation": "[Cd(C₆H₄O₂)(H₂O)₃] + C₆H₄O₂²⁻ ⇌ [Cd(C₆H₄O₂)₂(H₂O)₂]²⁻ + H₂O", "known_error": "Against 553 binding constants that were measured, or follow from measured constants, ωB97M-V's values with no outer waters were 9.3 powers of ten off on average (185% of their mean size), with a mean error of +9.3. The other methods' average misses were: PBE0-D3(BJ) 10.0, r²SCAN-D4 10.1, LC-ωPBE-D3(BJ) 10.4, CCSD(T) 9.1 (on 188). Between like-charged cases that differ only in the ion or the ligand, the 2741 changes were off by 121% of their measured mean size, and 93% of the 1754 of a power of ten or more had the right sign. Within one oxidation state, the 2708 changes were off by 120% of their measured mean size, and 93% of the 1736 of a power of ten or more had the right sign. The check of ωB97M-V, whose marks were 2 powers of ten, 50% and 85%, was missed. For the 172 with a ligand that we class, like this one, as binding by two donors, the mean error was +9.8, with a standard deviation of 4.6. For the 9 with this case's charges, the mean error was +9.2, with a standard deviation of 4.6. For the 25 with this ion, the mean error was +6.9, with a standard deviation of 4.5. For the 9 with this ligand, the mean error was +15.7, with a standard deviation of 6.3.", "log₁₀ K of binding": {"ωB97M-V": 13.4, "PBE0-D3(BJ)": 14.2, "r²SCAN-D4": 15.1, "LC-ωPBE-D3(BJ)": 13.7}, "agreement": "The 4 methods agree in sign, and span 1.7, or 13% of ωB97M-V's value. They share the structures and the model of the water, whose errors aren't in that spread.", "in_another_continuum": {"ωB97M-V in C-PCM": 22.4}}], "free_energy's_parts_kJ_per_mol": {"ωB97M-V energy in a vacuum": -535.4, "ωB97M-V SMD solvation": 428.9, "B3LYP-D4 nuclear motion, with spin and symmetry": 30.2, "total with no outer waters": -76.3, "ωB97M-V change to the model with outer waters": 37.0, "total with 12 outer waters": -39.3}, "species": [{"species": "[Cd(C₆H₄O₂)(H₂O)₃]", "spin": "singlet", "coordination_number": 5, "shape": "distorted square pyramidal", "opposite_each_other": ["H₂O and phenolic O of C₆H₄O₂"], "bonds_to_the_centre": [{"donor": "phenolic O of C₆H₄O₂", "B3LYP-D4_lengths_Å": [2.197, 2.202], "ωB97M-V_bond_orders": [0.18, 0.18]}, {"donor": "H₂O", "B3LYP-D4_lengths_Å": [2.345, 2.346, 2.355], "ωB97M-V_bond_orders": [0.1, 0.1, 0.1]}], "ωB97M-V_charges_e": {"Cd": 1.57, "C₆H₄O₂": -1.75, "H₂O, on average": 0.06}, "most_positive_proton": {"on": "O", "ωB97M-V_charge_e": 0.433, "B3LYP-D4_bond_length_Å": 0.972}, "ωB97M-V_levels_eV": {"highest filled": -7.024, "lowest empty": 0.439}, "ωB97M-V_dipole_D": 17.59, "ωB97M-V_SMD_solvation_energy_kJ_per_mol": -228.8, "B3LYP-D4_zero_point_energy_kJ_per_mol": 413.0, "symmetry_number": 1, "searched": {"relaxations by the learned potential": 528, "constitutions ranked by DFT": 66, "forms that DFT began to relax": 20}, "other_forms": [{"form": "[Cd(C₆H₅O₂)(OH)(H₂O)₃]", "spin": "singlet", "shape": "trigonal bipyramidal", "donors": {"phenolic O of C₆H₅O₂": 1, "H₂O": 3, "OH": 1}, "the_ligands'_movable_protons_are_on": {"phenolic O": 1}, "free_energy_above_it_with_no_outer_waters_kJ_per_mol": {"ωB97M-V": 19.6, "PBE0-D3(BJ)": 22.0, "r²SCAN-D4": 22.1, "LC-ωPBE-D3(BJ)": 22.5}}, {"form": "[Cd(C₆H₅O₂)(OH)(H₂O)]", "spin": "singlet", "shape": "seesaw", "donors": {"phenolic OH of C₆H₅O₂": 1, "phenolic O of C₆H₅O₂": 1, "OH": 1, "H₂O": 1}, "the_ligands'_movable_protons_are_on": {"phenolic O, bound to the centre": 1}, "free_energy_above_it_with_no_outer_waters_kJ_per_mol": {"ωB97M-V": 13.7, "PBE0-D3(BJ)": 12.5, "r²SCAN-D4": 20.8, "LC-ωPBE-D3(BJ)": 8.1}}], "forms_compared_with_outer_waters": {"about": "Each is from its own search, and as DFT left it. Their free energies are by ωB97M-V and the learned potential's vibrations, and are unsure by about 10 kJ/mol. ", "forms": [{"form": "[Cd(C₆H₄O₂)(H₂O)₃]", "spin": "singlet", "shape": "trigonal bipyramidal", "donors": {"phenolic O of C₆H₄O₂": 2, "H₂O": 3}, "free_energy_kJ_per_mol": 0}, {"form": "[Cd(C₆H₅O₂)(OH)(H₂O)₅]", "spin": "singlet", "shape": "pentagonal bipyramidal", "donors": {"phenolic O of C₆H₅O₂": 1, "H₂O": 5, "OH": 1}, "the_ligands'_movable_protons_are_on": {"phenolic O": 1}, "free_energy_kJ_per_mol": 45}, {"form": "[Cd(C₆H₅O₂)(OH)(H₂O)₃]", "spin": "singlet", "shape": "trigonal bipyramidal", "donors": {"phenolic O of C₆H₅O₂": 1, "H₂O": 3, "OH": 1}, "the_ligands'_movable_protons_are_on": {"phenolic O": 1}, "free_energy_kJ_per_mol": 49}]}, "its_clusters_with_outer_waters": [{"hydrogen_bonds_given_to_the_outer_waters": 6, "hydrogen_bonds_taken_from_them": 6, "ωB97M-V_charge_on_them_e": -0.05, "B3LYP-D4_bonds_to_the_centre_Å": {"phenolic O of C₆H₄O₂": [2.222, 2.258], "H₂O": [2.262, 2.312, 2.343]}, "ωB97M-V_chemical_potential_less_that_with_no_outer_waters_kJ_per_mol": -49.5}]}, {"species": "C₆H₄O₂²⁻", "spin": "singlet", "ωB97M-V_most_negative_donor's_charge_e": -0.92, "ωB97M-V_levels_eV": {"highest filled": -6.271, "lowest empty": 1.374}, "ωB97M-V_dipole_D": 12.17, "ωB97M-V_SMD_solvation_energy_kJ_per_mol": -926.7, "B3LYP-D4_zero_point_energy_kJ_per_mol": 218.0, "symmetry_number": 2, "searched": {"relaxations by the learned potential": 132, "constitutions ranked by DFT": 1, "forms that DFT began to relax": 3}, "its_clusters_with_outer_waters": [{"hydrogen_bonds_given_to_the_outer_waters": 0, "hydrogen_bonds_taken_from_them": 6, "ωB97M-V_charge_on_them_e": -0.68, "ωB97M-V_chemical_potential_less_that_with_no_outer_waters_kJ_per_mol": -67.7}, {"hydrogen_bonds_given_to_the_outer_waters": 0, "hydrogen_bonds_taken_from_them": 6, "ωB97M-V_charge_on_them_e": -0.68, "ωB97M-V_chemical_potential_less_that_with_no_outer_waters_kJ_per_mol": -67.4}, {"hydrogen_bonds_given_to_the_outer_waters": 0, "hydrogen_bonds_taken_from_them": 6, "ωB97M-V_charge_on_them_e": -0.65, "ωB97M-V_chemical_potential_less_that_with_no_outer_waters_kJ_per_mol": -65.4}]}, {"species": "[Cd(C₆H₄O₂)₂(H₂O)₂]²⁻", "spin": "singlet", "coordination_number": 5, "shape": "distorted trigonal bipyramidal", "opposite_each_other": ["phenolic O of C₆H₄O₂ and phenolic O of C₆H₄O₂"], "bonds_to_the_centre": [{"donor": "phenolic O of C₆H₄O₂", "B3LYP-D4_lengths_Å": [2.182, 2.217, 2.233], "ωB97M-V_bond_orders": [0.18, 0.18, 0.16]}, {"donor": "H₂O", "B3LYP-D4_lengths_Å": [2.418, 2.42], "ωB97M-V_bond_orders": [0.08, 0.08]}], "ωB97M-V_charges_e": {"Cd": 1.54, "C₆H₄O₂, on average": -1.68, "H₂O, on average": -0.09}, "most_positive_proton": {"on": "O", "ωB97M-V_charge_e": 0.407, "B3LYP-D4_bond_length_Å": 0.969}, "ωB97M-V_levels_eV": {"highest filled": -6.842, "lowest empty": 0.81}, "ωB97M-V_dipole_D": 4.8, "ωB97M-V_SMD_solvation_energy_kJ_per_mol": -695.9, "B3LYP-D4_zero_point_energy_kJ_per_mol": 573.7, "symmetry_number": 1, "searched": {"relaxations by the learned potential": 264, "constitutions ranked by DFT": 32, "forms that DFT began to relax": 9}, "other_forms": [{"form": "[Cd(C₆H₄O₂)₂]²⁻", "spin": "singlet", "shape": "tetrahedral", "donors": {"phenolic O of C₆H₄O₂": 4}, "free_energy_above_it_with_no_outer_waters_kJ_per_mol": {"ωB97M-V": -29.1, "PBE0-D3(BJ)": -27.0, "r²SCAN-D4": -17.5, "LC-ωPBE-D3(BJ)": -35.3}}, {"form": "[Cd(C₆H₄O₂)(C₆H₅O₂)(OH)]²⁻", "spin": "singlet", "shape": "tetrahedral", "donors": {"phenolic O of C₆H₅O₂": 1, "phenolic O of C₆H₄O₂": 2, "OH": 1}, "the_ligands'_movable_protons_are_on": {"phenolic O": 1}, "free_energy_above_it_with_no_outer_waters_kJ_per_mol": {"ωB97M-V": -12.2, "PBE0-D3(BJ)": -2.8, "r²SCAN-D4": 5.4, "LC-ωPBE-D3(BJ)": -14.8}}], "B3LYP-D4_harmonic_wavenumbers_cm⁻¹": "15 18 22 30 65 77 82 87 151 165 182 188 199 221 233 247 261 307 331 395 408 425 477 478 486 510 526 570 574 586 598 604 610 611 619 748 754 755 758 785 790 858 864 871 876 926 937 967 974 975 1047 1054 1073 1105 1109 1138 1140 1224 1228 1277 1279 1288 1297 1320 1339 1458 1462 1508 1510 1599 1600 1604 1609 1609 1629 2609 2717 3146 3149 3151 3154 3163 3166 3178 3180 3806 3806", "B3LYP-D4_atoms_Å": "Cd 0.000 0.000 0.000; O -1.957 -1.041 0.270; C -2.701 -0.436 1.200; C -3.985 -0.902 1.536; C -4.773 -0.270 2.513; C -4.279 0.854 3.177; C -2.999 1.340 2.861; C -2.190 0.727 1.888; O -0.974 1.195 1.593; H -4.364 -1.784 1.009; H -5.767 -0.663 2.746; H -4.879 1.359 3.940; H -2.603 2.222 3.376; O 0.844 -1.311 -1.527; C 1.963 -1.275 -2.252; C 2.181 -2.266 -3.234; C 3.332 -2.297 -4.033; C 4.313 -1.317 -3.866; C 4.123 -0.320 -2.898; C 2.978 -0.265 -2.081; O 2.842 0.712 -1.168; H 1.407 -3.030 -3.359; H 3.453 -3.087 -4.781; H 5.219 -1.322 -4.478; H 4.882 0.456 -2.753; O 0.593 1.913 -1.355; O 2.130 -0.114 1.143; H 2.219 0.612 1.779; H 0.610 2.716 -0.813; H 2.543 0.223 0.267; H 1.549 1.544 -1.347", "forms_compared_with_outer_waters": {"about": "Each is from its own search, and as DFT left it. Their free energies are by ωB97M-V and B3LYP-D4's vibrations, since the learned potential's were in doubt here.", "forms": [{"form": "[Cd(C₆H₄O₂)₂(H₂O)₂]²⁻", "spin": "singlet", "shape": "octahedral", "donors": {"phenolic O of C₆H₄O₂": 4, "H₂O": 2}, "free_energy_kJ_per_mol": 0}, {"form": "[Cd(C₆H₄O₂)₂]²⁻", "spin": "singlet", "shape": "tetrahedral", "donors": {"phenolic O of C₆H₄O₂": 4}, "free_energy_kJ_per_mol": 16}]}, "its_clusters_with_outer_waters": [{"its_form_in_this_cluster": {"form": "[Cd(C₆H₄O₂)₂(H₂O)₂]²⁻", "spin": "singlet", "shape": "octahedral", "donors": {"phenolic O of C₆H₄O₂": 4, "H₂O": 2}}, "hydrogen_bonds_given_to_the_outer_waters": 3, "hydrogen_bonds_taken_from_them": 9, "ωB97M-V_charge_on_them_e": -0.65, "B3LYP-D4_bonds_to_the_centre_Å": {"phenolic O of C₆H₄O₂": [2.244, 2.283, 2.291, 2.295], "H₂O": [2.48, 2.562]}, "ωB97M-V_chemical_potential_less_that_with_no_outer_waters_kJ_per_mol": -88.4}], "the_first_cluster's_B3LYP-D4_atoms_Å": "Cd 0.000 0.000 0.000; O -2.095 -0.628 0.654; C -2.731 0.433 1.183; C -4.131 0.519 1.222; C -4.775 1.631 1.786; C -4.017 2.677 2.317; C -2.616 2.611 2.284; C -1.953 1.505 1.729; O -0.611 1.416 1.699; H -4.714 -0.306 0.803; H -5.867 1.671 1.808; H -4.508 3.548 2.759; H -2.013 3.423 2.700; O 0.460 -1.444 -1.655; C 1.519 -1.077 -2.394; C 1.950 -1.851 -3.485; C 3.055 -1.472 -4.260; C 3.752 -0.302 -3.951; C 3.338 0.485 -2.866; C 2.235 0.123 -2.078; O 1.846 0.879 -1.034; H 1.396 -2.765 -3.720; H 3.365 -2.096 -5.104; H 4.615 0.006 -4.548; H 3.874 1.404 -2.610; O -1.275 1.570 -1.572; O 1.586 -1.089 1.565; H 1.167 -0.878 2.435; H -2.025 1.934 -1.077; H 2.364 -0.481 1.483; H -0.626 2.307 -1.636; O -1.638 -2.357 2.590; H -2.474 -2.456 3.069; H -1.835 -1.705 1.849; O 3.543 0.705 0.956; H 2.942 0.850 0.164; H 3.456 1.529 1.493; O 0.024 -0.330 3.672; H -0.599 -1.061 3.462; H -0.220 0.380 3.019; O 0.906 3.248 -1.482; H 1.349 3.723 -2.200; H 1.385 2.364 -1.377; O 3.109 3.011 2.406; H 3.736 3.724 2.213; H 2.251 3.298 1.988; O 0.557 -3.977 -0.817; H 1.241 -3.947 -0.111; H 0.510 -3.038 -1.152; O -3.331 -2.547 -0.724; H -2.862 -3.313 -0.325; H -2.948 -1.775 -0.221; O 0.738 3.650 1.287; H 0.197 2.825 1.469; H 0.839 3.656 0.311; O -1.717 -4.430 0.634; H -1.641 -3.801 1.384; H -0.892 -4.281 0.103; O -1.817 -1.984 -3.016; H -0.959 -1.779 -2.562; H -2.414 -2.213 -2.268; O 5.988 0.244 -0.190; H 5.126 0.424 0.261; H 6.617 0.103 0.532; O 2.416 -3.661 1.245; H 2.177 -4.162 2.039; H 2.126 -2.732 1.432"}], "run_times": ["a search by a learned potential (OrbMol-v2, with a cheap continuum), with single points by B3LYP-D4 in C-PCM water in PySCF, 3 runs (3 to 25 atoms): 18 to 541 s each on 8 vCPUs (AMD EPYC, Intel Xeon).", "relaxation of the likeliest forms by B3LYP-D4 in C-PCM water, in PySCF, 3 runs (22 to 28 atoms): 283 to 1,099 s each on 8 vCPUs (AMD EPYC).", "a search by a learned potential (OrbMol-v2, with a cheap continuum), with single points and forces by B3LYP-D4 in C-PCM water in PySCF, 2 runs (28 to 31 atoms): 939 to 1,563 s each on 8 vCPUs (AMD EPYC).", "relaxation of the likeliest forms by B3LYP-D4 in C-PCM water, in PySCF, 2 runs (31 to 37 atoms): 1,608 to 1,798 s each on 16 vCPUs (AMD EPYC).", "relaxation of the likeliest forms by B3LYP-D4 in C-PCM water, in PySCF, 2 runs (3 to 12 atoms): 17 to 85 s each on 4 vCPUs (AMD EPYC).", "vibrations by B3LYP-D4 in C-PCM water, in PySCF, 2 runs (3 to 12 atoms): 5 to 221 s each on 4 vCPUs (AMD EPYC).", "def2-TZVPD single points in PySCF, in four functionals in SMD water, and in ωB97M-V also in C-PCM and a vacuum, 9 runs (3 to 25 atoms): 11 to 1,535 s each on 4 vCPUs (AMD EPYC).", "def2-TZVPD single points in PySCF, in four functionals in SMD water, and in ωB97M-V also in C-PCM and a vacuum, 5 runs (25 to 31 atoms): 798 to 1,650 s each on 8 vCPUs (AMD EPYC).", "vibrations by B3LYP-D4 in C-PCM water, in PySCF, 6 runs (19 to 28 atoms): 436 to 1,221 s each on 16 vCPUs (AMD EPYC).", "a search for forms with more bound waters by a learned potential (OrbMol-v2, with a cheap continuum), with single points by B3LYP-D4 in C-PCM water in PySCF, 2 runs (31 to 37 atoms): 267 to 391 s each on 8 vCPUs (AMD EPYC).", "a search of outer waters by a learned potential (OrbMol-v2, with a cheap continuum), 8 runs (48 to 67 atoms): 1,015 to 1,661 s each on 32 vCPUs (AMD EPYC).", "relaxation with outer waters by B3LYP-D4 in C-PCM water, in PySCF, 5 runs (48 to 61 atoms): 545 to 1,131 s each on 16 vCPUs (AMD EPYC).", "def2-TZVPD single points in PySCF, in three functionals in SMD water, 4 runs (58 to 67 atoms): 944 to 1,749 s each on 32 vCPUs (AMD EPYC).", "relaxation with outer waters by B3LYP-D4 in C-PCM water, in PySCF, 3 runs (61 to 67 atoms): 1,021 to 2,380 s each on 32 vCPUs (AMD EPYC).", "vibrations with outer waters by B3LYP-D4 in C-PCM water, in PySCF, 17 runs (48 to 67 atoms): 985 to 6,886 s each on 32 vCPUs (AMD EPYC, Intel Xeon).", "def2-TZVPD single points in PySCF, in three functionals in SMD water, 3 runs (48 atoms): 778 to 1,150 s each on 16 vCPUs (AMD EPYC, Intel Xeon).", "a search by a learned potential (OrbMol-v2, with a cheap continuum), with single points and forces by B3LYP-D4 in C-PCM water in PySCF (40 atoms): 1,230 s on 16 vCPUs (Intel Xeon).", "vibrations by B3LYP-D4 in C-PCM water, in PySCF (31 atoms): 851 s on 32 vCPUs (AMD EPYC).", "def2-TZVPD single points in PySCF, in three functionals in SMD water (67 atoms): 1,129 s on 60 vCPUs (AMD EPYC)."]}